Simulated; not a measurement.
{"property": "capture of carriers at a defect's level", "host": "rutile TiO₂", "formula": "TiO2", "space_group": "P4_2/mnm", "defect": "Re on a site of Ti", "symbol": "Re_Ti", "level": "(+3/+2)", "series": ["Capture at the levels of Re_Ti in rutile TiO₂", "Capture at the (+3/+2) level of Re_Ti in rutile TiO₂, alone and with a neighbouring defect", "Capture at the (+3/+2) level of defects on a site of Ti in rutile TiO₂", "Capture at the (+3/+2) level of Re on a cation's site, in several hosts"], "method": "Every value is calculated by DFT, and not measured, in our plane-wave PAW DFT code. Each is under its method's name: the screened hybrid HSE06; DD-r²SCAN, which is r²SCAN with a share of 1/ε∞ = 0.143 of unscreened exact exchange; the middle-range hybrid HISS; or plain r²SCAN, whose gap is too narrow. The cell has 144 sites, on r²SCAN's lattice, with one mean-value k-point and smooth cutoffs centred on 510 eV (HSE06 and HISS) and 540 eV (DD-r²SCAN and r²SCAN). Each charge's start came from a search of many sites, shapes and spins in r²SCAN and HSE06. HSE06 relaxed those starts. To find two states that a downhill path joins, one charge's structure is then given the other charge and relaxed. Each method relaxed both states at those spins, and followed each along the line through the minima, with closed shells kept unpolarised. Lower electronic states were searched for at both minima's structures, and not at the other points. The points take a looser SCF tolerance than the default, which moved a test's energy by under 0.2 meV. Where the carrier leaves its orbital on the defect, the difference of the two curves is extended as a straight line. Levels have Kumagai and Oba's correction (Phys. Rev. B 89, 195205), and count from that method's own band edges. The ions beyond the cell are added, as a second vibration that a point charge displaces, to the relaxation energies, Huang–Rhys factors, light, barriers and cross-sections. Cross-sections follow Alkauskas, Yan and Van de Walle (Phys. Rev. B 90, 075202), on each method's anharmonic curves. All take HSE06's electron–phonon coupling with the bands within 26 meV of the edge, uncorrected for the cell's charge, and a point charge's Sommerfeld factor at HSE06's harmonic mean mass. That analysis is by our own code. There is no spin–orbit coupling, dispersion term, vibrational entropy or narrowing of the gap by vibrations.", "lab_check": {"result": "This kind missed most of the marks that were set before it was compared with measurements. Only its levels passed. The figures are HSE06's, mostly for Si, Ge and GaN, and no gate oxide or silicon nitride was checked.", "levels": "Passed in HSE06 and DD-r²SCAN, and missed in the other two. 55 of 57 were found, and missed by 0.13 eV on average (10% of the gap), and by up to 0.67. DD-r²SCAN's missed by 0.13, HISS's by 0.18 and r²SCAN's by 0.28. Differences within a host missed by 0.14 eV, which is 90% of their mean size, though those over 0.2 eV had the right sign in 93% of pairs. The only three in oxides (Ga₂O₃ and ZnO) were all about 0.4 eV too shallow (34 to 71% of their depth). HSE06's gaps of GaN and AlN are 8% too narrow, and the other hybrids' 5 to 16% too wide. Oxides' gaps may be further off.", "relaxation_energies": "Missed. 20 were too large by 0.17 eV on average (53% of the measured mean), as an offset and not a factor, and the other hybrids' were larger still. In GaN about 0.07 eV of that comes from how the measured ones are defined. Changes within a host were good to 28%, and those over 0.1 eV had the right sign in 96% of pairs. Ten phonon energies were 37% too low, largely as they leave out the ions beyond the cell.", "light": "Missed. All 16 energies were too low, by 0.45 eV on average (17%; DD-r²SCAN's missed by 12% and HISS's by 11%) and by up to 1.3 in ZnO, though changes over 0.2 eV within a host all had the right sign. Ten widths in GaN were within 11% on average, but their order was unreliable.", "cross_sections": "Missed badly. 30 of 44 got a value. The 16 that release under three times their relaxation energy were off by a median factor of 10, and by up to 10⁵. The other 14 were off by a median factor of about 6,000, and by up to 10¹⁰ or more, nearly all too low, as were all 7 at attractive centres.", "barriers": "Missed. The cross-sections' own had a value for only 11, which missed by 0.02 eV on average, or as much as their size. Of the 16 classical barriers on the curves, 8 were under 0.1 eV, and the rest were 0.12 to 2.3 eV. So a high barrier or a small cross-section here doesn't show that the real capture is slow."}, "known_error": "A random sample, of 69 levels of 25 defects, was repeated in HSE06 in a cell about twice as large, at one k-point. In gaps over 2 eV the levels moved by 0.3% of the gap on average, the relaxation energies by 1.5% of their mean and the barriers by 5% of theirs. In narrower gaps those were 1.3%, 7% and 27%, the last mostly in a few cases. Cross-sections typically moved under twofold, but at worst by over 10⁵ (in Ge). By the later, fuller set of those repeats, about one in nine distances between the minima, and one in seven Huang–Rhys factors, moved by 10% or more. Searching 26 crossings in all coordinates changed their barriers by about 20% of their mean, and lowered 5 by over 0.1 eV. In a small cell, VASP's HSE06 repeated 172 sums of the two relaxation energies to 0.3% of their mean in the wider gaps, and to 0.5% in the narrower. In one more it ended in another electronic state, and was 55% higher. A barrier that rests on an extended curve is rough. Searching 47 defects again, with three times the random moves, found a state that was over 0.1 eV lower at 5 of their 154 stable charges (3%), all in oxides.", "definitions": "Q is the mass-weighted distance along the straight line from the higher charge's minimum (x = 0) to the lower's (x = 1). A charge's relaxation energy is its energy at the other's structure above its own minimum. Its phonon energy is from the cell's curvature along Q about that minimum, and its Huang–Rhys factor counts the phonons in its relaxation. A barrier on the curves is the least classical energy at which the two states meet, with the carrier at its band's edge. Tunnelling or a crossing off the line can make a real activation energy far lower, and a repulsive centre's field adds to it. Marcus's is (released − λ)²/4λ, for the mean relaxation energy λ, where the two are within twofold. A capture is inverted if it releases more than the final charge's relaxation energy. Light's energies are vertical ones, between the level and that band's edge. They're given where they lie in the gap and both charges keep the carrier on the defect, and don't show that it glows. A width is at half height, for a Gaussian. It takes one vibration along the line for all those in the cell, and so is narrower than they would give wherever soft and stiff ones both take part. A cross-section is for direct capture by many phonons alone, into one final structure, and is the coefficient over √(3kT/m), with the density-of-states mass. It leaves out capture through excited or hydrogen-like states, other vibrations, Auger capture and light, so a real one can be far larger. The carrier is taken to be in its band, though many oxides trap holes by themselves. A host's atom between the sites, with an empty site beside it, has sometimes just swung aside by about 1 Å, with its bonds whole. A small v is a vacancy.", "notes_with_values_in_HSE06_unless_they_name_another_method": ["This host has a very soft polar vibration, so its values depend more than most on the cell and the lattice.", "In this host HSE06 traps a hole with no defect, about 0.23 eV from its band's edge, and an electron about 0.21 eV from its own. So a defect binds one only by as much as its level is deeper than that."], "band_gap_eV": {"HSE06": 3.42, "DD-r²SCAN": 3.47, "HISS": 4.16, "r²SCAN": 2.22}, "level_above_valence_band_eV": {"HSE06": 1.9, "DD-r²SCAN": 1.89, "HISS": 2.08, "r²SCAN": 1.37}, "distance_between_the_minima_u½Å": {"HSE06": 1.76, "DD-r²SCAN": 2.39, "HISS": 2.09, "r²SCAN": 2.33}, "longest_move_of_an_atom_Å": {"HSE06": 0.11, "DD-r²SCAN": 0.11, "HISS": 0.11, "r²SCAN": 0.1}, "part_of_each_relaxation_energy_from_ions_beyond_the_cell_eV": 0.26, "states": [{"charge": 3, "net_spin_μB": 0, "structure_in_HSE06": "One Re lies on a 6-fold site of Ti, with 6 O at 1.80 to 2.05 Å.", "relaxation_energy_eV": {"HSE06": 1.01, "DD-r²SCAN": 0.99, "HISS": 1.1, "r²SCAN": 0.87}, "phonon_energy_meV": {"HSE06": 47, "DD-r²SCAN": 35, "HISS": 43, "r²SCAN": 32}, "Huang_Rhys_factor": {"HSE06": 19.0, "DD-r²SCAN": 24.0, "HISS": 22.0, "r²SCAN": 22.0}}, {"charge": 2, "net_spin_μB": 1, "structure_in_HSE06": "One Re lies on a 6-fold site of Ti, with 6 O at 1.79 to 1.98 Å.", "relaxation_is_a_rough_one_from_an_extended_curve_in": "r²SCAN", "relaxation_energy_eV": {"HSE06": 0.97, "DD-r²SCAN": 0.96, "HISS": 1.08, "r²SCAN": 0.81}, "phonon_energy_meV": {"HSE06": 43, "DD-r²SCAN": 32, "HISS": 38, "r²SCAN": 31}, "Huang_Rhys_factor": {"HSE06": 19.0, "DD-r²SCAN": 25.0, "HISS": 24.0, "r²SCAN": 21.0}}], "electron_capture": {"reaction": "Re_Ti(+3) + e⁻ → Re_Ti(+2)", "centre": "attractive", "energy_released_eV": {"HSE06": 1.52, "DD-r²SCAN": 1.58, "HISS": 2.07, "r²SCAN": 0.84}, "barrier_rests_on_an_extended_curve_in": "HSE06, DD-r²SCAN, HISS and r²SCAN", "barrier_on_the_curves_eV": {"HSE06": 0.08, "r²SCAN": 0.0}, "Marcus's_barrier_eV": {"HSE06": 0.07, "DD-r²SCAN": 0.09, "HISS": 0.22, "r²SCAN": 0.0}, "emitted_light_eV": {"HSE06": 0.55, "DD-r²SCAN": 0.62, "HISS": 0.99}, "its_width_at_0_K_eV": {"HISS": 0.56}, "absorbed_light_that_frees_the_carrier_eV": {"HSE06": 2.53, "DD-r²SCAN": 2.57, "HISS": 3.17, "r²SCAN": 1.71}, "doubts_on_the_cross_section": "An attractive centre often captures much faster through its hydrogen-like states.", "direct_multiphonon_cross_section_at_300_K_cm²": {"HSE06": 1.2e-16, "DD-r²SCAN": 1e-16, "HISS": 5e-18, "r²SCAN": 1.4e-15}, "its_range_among_the_hybrids_in_decades": 1.4, "in_HSE06": {"coupling_eV_per_u½Å": 0.0092, "coupling_taken_at": "Re_Ti(+2)", "Sommerfeld_factor_at_300_K": 1.5, "coefficient_at_300_K_cm³_per_s": 1.5e-09, "cross_section_cm²": {"150 K": 1.5e-16, "450 K": 1.2e-16}, "its_activation_energy_near_300_K_eV": 0.0}}, "hole_capture": {"reaction": "Re_Ti(+2) + h⁺ → Re_Ti(+3)", "centre": "repulsive", "energy_released_eV": {"HSE06": 1.9, "DD-r²SCAN": 1.89, "HISS": 2.08, "r²SCAN": 1.37}, "barrier_on_the_curves_eV": {"r²SCAN": 0.07}, "Marcus's_barrier_eV": {"HSE06": 0.21, "DD-r²SCAN": 0.22, "HISS": 0.23, "r²SCAN": 0.08}, "emitted_light_eV": {"HSE06": 0.89, "DD-r²SCAN": 0.9, "HISS": 0.98, "r²SCAN": 0.5}, "its_width_at_0_K_eV": {"HSE06": 0.56, "DD-r²SCAN": 0.51, "HISS": 0.56}, "absorbed_light_that_frees_the_carrier_eV": {"HSE06": 2.87, "DD-r²SCAN": 2.85, "HISS": 3.16}, "doubts_on_the_cross_section": "The coupling along the line is very weak, as it is where symmetry forbids it, so other vibrations, or a band just past the edge, may carry the capture.", "direct_multiphonon_cross_section_at_300_K_cm²": {"HSE06": 3.4e-20, "DD-r²SCAN": 3.7e-20, "HISS": 2.1e-20, "r²SCAN": 8.4e-19}, "its_range_among_the_hybrids_in_decades": 0.2, "in_HSE06": {"coupling_eV_per_u½Å": 0.0006, "coupling_taken_at": "Re_Ti(+3)", "Sommerfeld_factor_at_300_K": 0.63, "coefficient_at_300_K_cm³_per_s": 2.4e-13, "cross_section_cm²": {"150 K": 1.9e-20, "450 K": 6.4e-20}, "its_activation_energy_near_300_K_eV": 0.04}}, "agreement_between_methods": {"the_level_lies": {"in the gap's upper half": "HSE06, DD-r²SCAN, HISS and r²SCAN"}, "the_lower_barrier_on_the_curves_is": {"the electron's": "HSE06, DD-r²SCAN and r²SCAN", "neither, within 0.05 eV or both too high": "HISS"}, "the_electron's_capture_is": {"inverted": "HSE06, DD-r²SCAN, HISS and r²SCAN"}, "the_hole's_capture_is": {"inverted": "HSE06, DD-r²SCAN, HISS and r²SCAN"}, "range_of_λ_among_the_hybrids_as_percent_of_its_mean": 11}, "atoms_in_HSE06": {"orbital_that_takes_the_carrier": "By Löwdin's projections at x = 0.5 and one k-point, which can make like atoms differ, it has 58% on Re1 (mostly d), 7% on O2 (mostly p), 7% on O3 (mostly p), 7% on O4 (mostly p) and 7% on O5 (mostly p), and 2% on the half of the atoms that is furthest from the defect.", "bonds_and_near_distances_that_change_most_Å_from_+3_to_+2": ["Ti1–O5 2.142 → 2.025", "Ti2–O4 2.144 → 2.027", "Ti2–O2 2.142 → 2.026", "Ti1–O3 2.140 → 2.026", "O2–Re1 1.834 → 1.917", "O3–Re1 1.835 → 1.918"], "columns": "atom | place at x = 0, in Å from the defect's middle | move to x = 1, in Å | moments at x = 0 and 1, in μB | Bader charges likewise", "nearest_atoms": ["Re1 | 0.00 0.00 0.00 | 0.03 -0.03 0.00 | 0.00 0.73 | 3.26 2.99", "O1 | -1.27 1.27 0.00 | 0.03 -0.03 0.00 | 0.00 -0.02 | -1.08 -1.09", "O2 | -0.79 -0.97 -1.34 | 0.00 -0.01 -0.10 | 0.00 0.05 | -1.11 -1.17", "O3 | -0.79 -0.97 1.35 | -0.01 -0.01 0.10 | 0.00 0.05 | -1.11 -1.17", "O4 | 0.97 0.79 -1.34 | 0.01 0.01 -0.11 | 0.00 0.05 | -1.12 -1.17", "O5 | 0.97 0.79 1.34 | 0.01 0.01 0.10 | 0.00 0.05 | -1.12 -1.17", "O6 | 1.46 -1.45 0.00 | -0.03 0.03 0.00 | 0.00 0.00 | -1.21 -1.21", "Ti1 | 0.07 -0.07 3.09 | -0.01 0.02 -0.05 | 0.00 0.01 | 2.43 2.46", "Ti2 | 0.07 -0.07 -3.09 | -0.01 0.02 0.05 | 0.00 0.01 | 2.43 2.46"]}, "curves_in_HSE06": {"columns": "x | Q in u½Å | the cell's energy in eV above its own minimum, of Re_Ti(+3) | of Re_Ti(+2). Brackets mark a point that the curve leaves out, as one charge's electrons are changing their state there or before it, and a dash one that wasn't obtained.", "points": ["-1.61 | -2.84 | 2.620 | –", "-1.22 | -2.14 | 1.418 | –", "-0.82 | -1.45 | 0.618 | (2.057)", "-0.42 | -0.74 | 0.153 | (1.461)", "0.00 | 0.00 | 0.000 | 0.716", "0.25 | 0.44 | 0.050 | 0.398", "0.50 | 0.88 | 0.197 | 0.175", "0.75 | 1.32 | 0.431 | 0.043", "1.00 | 1.76 | 0.749 | 0.000", "1.45 | 2.55 | 1.517 | 0.136", "1.94 | 3.42 | 2.643 | 0.600", "2.44 | 4.29 | (3.905) | 1.407", "2.95 | 5.19 | – | 2.613"]}, "host_crystal": {"primitive_cell_Å": ["0.0000 0.0000 2.9532", "4.5962 0.0000 0.0000", "0.0000 4.5962 0.0000"], "supercell_matrix": [[3, 0, 2], [-3, 2, 0], [-3, 0, 2]], "nearest_image_Å": 12.8, "means_over_directions_in_r²SCAN": {"optical_permittivity": 7.0, "static_permittivity": 562.0, "mean_longitudinal_optical_phonon_meV": 95}, "masses_of_one_band_and_valley_in_HSE06": {"electron": {"density_of_states": 0.89, "harmonic_mean": 0.84}, "hole": {"density_of_states": 2.6, "harmonic_mean": 2.6}}}, "run_times": ["HSE06 relaxation and search for lower electronic states in our DFT code, 3 runs (144 atoms): 24 to 80 s each on one H100.", "HSE06 in our DFT code: both charges' relaxations, the points of both curves, and the searches for lower electronic states (144 atoms): 170 s on one H100.", "HSE06 relaxation of the perfect supercell, and band edges in the primitive cell, in our DFT code (144 atoms): 18 s on one H200.", "HSE06 electron–phonon couplings with the band edges in our DFT code (144 atoms): 123 s on one H100.", "DD-r²SCAN in our DFT code: both charges' relaxations, the points of both curves, and the searches for lower electronic states (144 atoms): 228 s on one H100.", "DD-r²SCAN relaxation of the perfect supercell, and band edges in the primitive cell, in our DFT code (144 atoms): 30 s on one H200.", "HISS in our DFT code: both charges' relaxations, the points of both curves, and the searches for lower electronic states (144 atoms): 226 s on one H100.", "HISS relaxation of the perfect supercell, and band edges in the primitive cell, in our DFT code (144 atoms): 29 s on one H100.", "r²SCAN in our DFT code: both charges' relaxations, the points of both curves, and the searches for lower electronic states (144 atoms): 802 s on 32 vCPUs (AMD EPYC 9755).", "r²SCAN relaxation of the perfect supercell, and band edges in the primitive cell, in our DFT code (144 atoms): 14 s on 32 vCPUs (AMD EPYC)."]}